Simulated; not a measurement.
{"formula": "Ta3W2Mo", "space_group": "Cmmm", "property": "relaxed structure and formation energy", "method": {"name": "r²SCAN", "program": "dft", "known_error": "On alloys and other crystals with few anions or none in our tests, it missed measured formation enthalpies by 0.05 eV per atom and volumes by 1.5% on average. Its competing phases and elements may have used any of our builds. Put on one zero, their energies agreed within 0.13 meV per atom in nine of ten, but about one magnetic run in fifty ended in another state."}, "notes": ["A learned potential took the relaxation's first steps, and DFT finished it. No distortion of lower symmetry was looked for, except any that an order of spins or orbitals brings, so the crystal may be unstable against one.", "The values with spin–orbit coupling rest on a further run, with no atom moved. All the others leave it out.", "The hull is built from a list of measured and predicted phases of these elements, in the same method. Most of those were relaxed by a learned potential and then loosely by DFT, which in a few left the potential's cell as it was.", "In our tests the cohesive energies of 22 transition metals missed by 0.4 eV per atom on average, and a compound carries its elements' errors in proportion.", "The states at the Fermi level are averaged over about 0.1 eV.", "A label such as Ta1 counts that element's sites, in the structure's order.", "The formation energy is relative to bcc Ta, bcc W and bcc Mo.", "Our list of phases has no other structure of this formula, so none was compared."], "values": {"formation_energy_eV_per_atom": -0.132, "energy_above_hull_meV_per_atom": 11, "cohesive_energy_eV_per_atom": 7.7, "band_gap_eV": 0.0, "states_at_fermi_level_per_eV_per_atom": 0.72, "unenhanced_sommerfeld_coefficient_mJ_per_K2_per_mol_of_atoms": 1.71, "density_g_per_cm3": 16.65, "volume_Å3_per_atom": 16.73, "magnetic_order": "none", "formation_energy_with_spin_orbit_eV_per_atom": -0.133, "band_gap_with_spin_orbit_eV": 0.0, "states_at_fermi_level_with_spin_orbit_per_eV_per_atom": 0.74, "dimensions_of_bonding": 3, "is_polar": false, "nearest_neighbours_Å": {"Ta–Mo": 2.78, "Ta–W": 2.79}, "neighbours": {"Ta1": "2 Mo at 2.78 Å, 6 W at 2.79 Å and 6 Ta (1 at 3.21, 1 at 3.22 and 4 at 3.23 Å)", "Ta2": "3 Mo at 2.79 Å, 5 W (4 at 2.79 and 1 at 2.80 Å) and 6 Ta (1 at 3.20, 3 at 3.22 and 2 at 3.23 Å)", "W1": "8 Ta (4 at 2.79 and 4 at 2.80 Å) and 6 W (2 at 3.21 and 4 at 3.23 Å)", "W2": "8 Ta at 2.79 Å, 2 W at 3.21 Å and 4 Mo at 3.22 Å", "W3": "8 Ta at 2.79 Å, 2 Mo at 3.21 Å and 4 W at 3.23 Å", "Mo": "8 Ta (2 at 2.78 and 6 at 2.79 Å), 4 W (2 at 3.21 and 2 at 3.22 Å) and 2 Mo at 3.24 Å"}, "lowest_mixture_of_other_formulas": [{"formula": "Ta4W4Mo", "space_group": "P-3m1", "share_of_atoms": 0.667, "formation_energy_eV_per_atom": -0.137, "structure_is_from": "our own calculations"}, {"formula": "Ta3WMo", "space_group": "C2/m", "share_of_atoms": 0.185, "formation_energy_eV_per_atom": -0.139, "structure_is_from": "Alexandria"}, {"formula": "Ta5Mo3", "space_group": "P4/mmm", "share_of_atoms": 0.148, "formation_energy_eV_per_atom": -0.17, "structure_is_from": "OQMD"}], "energy_above_that_mixture_meV_per_atom": 11}, "structure": {"cell": {"a": 4.566, "b": 13.696, "c": 6.421}, "sites": [["Ta", "4k", 0, 0, 0.2504], ["Ta", "8n", 0, 0.333, 0.251], ["W", "2b", 0.5, 0, 0], ["W", "2c", 0.5, 0, 0.5], ["W", "4i", 0, 0.1668, 0], ["Mo", "4j", 0, 0.1661, 0.5]], "relaxed_in": "r²SCAN", "before_relaxation": {"source": "a calculated one from the Alexandria database", "space_group": "Cmmm", "cell": {"a": 4.572, "b": 13.717, "c": 6.488}, "sites": [["Ta", "4k", 0, 0, 0.2505], ["Ta", "8n", 0, 0.333, 0.2511], ["W", "2b", 0.5, 0, 0], ["W", "2c", 0.5, 0, 0.5], ["W", "4i", 0, 0.1668, 0], ["Mo", "4j", 0, 0.1662, 0.5]]}}, "notes_on_the_results": {"notes": ["The relaxed crystal is itself among the listed phases, one from Alexandria.", "No lower state came from starting with parallel or opposed spins."]}, "run_times": {"relaxation_and_ground_state": ["The learned potential PET-MAD, first guess at the structure, which DFT may not use (12 atoms): 13 s on 4 vCPUs (AMD EPYC).", "r²SCAN single point, 15 runs (12 atoms): from 12 s (160 k-points, light settings) to 34 s (160 k-points, spin-polarised, light settings) on 4 vCPUs, summing to 6.2 min.", "r²SCAN single point, 5 runs (spin-polarised, light settings): from 14 s (12 atoms, 160 k-points) to 18 s (24 atoms, 80 k-points) on 16 vCPUs (AMD EPYC), summing to 82 s.", "r²SCAN relaxation, 2 runs (12 atoms, 5 steps): 15 s (192 k-points) and 18 s (432 k-points) on 16 vCPUs (AMD EPYC).", "r²SCAN single point with band energies (12 atoms, 216 k-points, bands at 214 k-points): 14 s on 16 vCPUs (AMD EPYC).", "r²SCAN single point with density of states (12 atoms, 135 k-points, 1,080-point k-mesh for the density of states): 10 s on 16 vCPUs (AMD EPYC).", "r²SCAN+SOC single point with density of states (12 atoms, 135 k-points, 1,080-point k-mesh for the density of states): 43 s on 16 vCPUs (AMD EPYC).", "Together these used 74 vCPU-minutes."]}}